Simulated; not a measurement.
{"formula": "Ag7RhF12", "space_group": "R-3", "property": "magnetic moments under pressure", "method": {"name": "r²SCAN, from cells of slightly less and more volume with the shape and atoms relaxed, at 0 K", "program": "dft", "known_error": "In our tests of r²SCAN on three strongly magnetic metals, the net moment's fall with pressure was within 12% of the measured one in two of them, but three times too small in YFe₂, and in 29 crystals whose d ln m/d ln V was 1 or more, another meta-GGA found no magnetic order in half, and typically differed by a factor of two in the rest."}, "notes": ["The remaining notes are on the crystal's structure and ground state.", "Without a U, r²SCAN can turn an insulating oxide or halide with moments into a metal.", "r²SCAN can give a metal moments that are too large, or that the real one lacks, and can choose the wrong order."], "caution": "Some of these results are doubtful; see the notes after them.", "structure": {"cell": {"a": 12.58, "c": 6.51}, "sites": [["Ag", "3a", 0, 0, 0], ["Ag", "18f", -0.0044, 0.4281, 0.1776], ["Rh", "3b", 0, 0, 0.5], ["F", "18f", 0.0116, 0.1293, 0.6831], ["F", "18f", 0.0477, 0.4284, 0.78]], "relaxed_in": "r²SCAN", "starting_structure": "a calculated one from the Alexandria database"}, "values": {"log_moment_slope_with_log_volume": null, "hydrostatic_bulk_modulus_GPa": null}, "ground_state": {"method": "r²SCAN", "program": "dft", "energy_above_hull_meV_per_atom": 70, "magnetic_order": "ferromagnetic"}, "notes_on_the_results": {"notes": ["Under pressure the structure rearranges, with atoms moving by up to 0.59 Å, so the numbers that follow may be far off, and don't count as results. With 2% less and more volume (steps of 0.02 in ln V), and the shape and atoms relaxed, in the same magnetic order, the pressure changes by +1.25 and −0.11 GPa, which is a bulk modulus of 34.0 GPa. Each 1% of volume changes a by 0.87% and c by −0.74%. The integral of the spin density's size, which is 0.11 μB per atom, changes by +0.15% when squeezed and by +0.06% when stretched, so d ln m/d ln V is −0.02. The net moment doesn't change.", "Its elastic constants didn't settle whether the structure is mechanically stable, and these results are for it with its symmetry kept.", "The remaining notes are on the crystal's structure and ground state.", "The Rh ions lie on a symmetry axis and, by a rough count from the net moment, may have their d level partly filled, and no run started from a Jahn–Teller distortion that alternates from ion to ion. So r²SCAN could have missed a gap that needs such a distortion, or an order of the orbitals or charges."]}, "run_times": {"this_property": ["r²SCAN relaxation in a fixed cell, 7 runs (20 atoms, 320 k-points, spin-polarised): from 39 s (1 step) to 5.6 min (7 steps) on 16 vCPUs, summing to 16 min."]}}